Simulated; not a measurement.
{"material": "amorphous Hf₈₃Si₁₇ oxide", "family": "amorphous high-κ oxides", "design": {"base": "Hf", "second": "Si", "second_percent": 17, "third": null, "third_percent": 0, "fourth": null, "fourth_percent": 0, "nitrogen": 0}, "nominal_atomic_percent": {"Hf": 27.67, "O": 66.67, "Si": 5.67}, "method": "One cell of this glass, which learned potentials quenched from the melt and DFT then relaxed. One cell's values scatter about the glass's. Springs kept the hot anions from pairing. So fast a quench leaves more disorder than a real glass has, and the composition may really crystallise or unmix. VASP then calculated the cells in r²SCAN+rVV10 at one k-point, without spin. A cell counts as relaxed if no force is over 0.15 eV/Å. A learned potential proposes how the ions follow a strain or a field, and directions in which it slides are pinned. That can leave one cell's modulus a fifth too high. The moduli are Voigt's averages, an upper bound. Neighbours are counted within 1.32 times the cation's usual distance to its three nearest anions, and their means are over the cations. The mean bond length averages each kind of bond's median. The formation energy is from the elements' crystals and molecules, whose runs had their own cutoff and k-meshes, with no correction. The electrons' responses are plain r²SCAN's. The spectrum is of independent electrons on a finer mesh, with the empty bands raised by HSE06's shift. Tauc's line is fitted where α is 30,000 to 200,000 per cm, and no gap is given where it ends well below the cells' lowest transitions. The index is at 633 nm, from ε∞ in a finite field, with that spectrum's dispersion.", "check_against_measurements": {"summary": "Against measurements on dense films and bulk glasses of oxides and oxynitrides, this method's mean error, and its root-mean-square error in a change, were: density 1% low and 5% (45 cases); Young's modulus 18% low and 21% (29 cases); index 1% high and 3% (34 cases); dielectric constant κ 3% low and 37% (76 cases); Tauc gap 13% low and 23% (31 cases, and 1 with no value). Over amorphous materials of all sorts, they were 1% high and 2% for 50 bond lengths, and 1% high and 13% for 53 coordination numbers. No formation energy or thermal conductivity was compared.", "properties": {"density": {"bar": "met", "least_change_taken_as_resolved": "12%"}, "Young's modulus": {"bar": "missed, with an error in a change of 21% (23% among films), against a bar of 11% and 64% for predicting no change", "least_change_taken_as_resolved": "26%"}, "refractive index": {"bar": "missed, with an error in a change of 4.1% among films, against a bar of 3.5% and 19% for predicting no change", "least_change_taken_as_resolved": "7%"}, "dielectric constant κ": {"bar": "missed, with an error in a change of 37% (45% among films), against a bar of 15% and 90% for predicting no change", "least_change_taken_as_resolved": "57%"}, "Tauc gap": {"bar": "missed, with an error in a change of 23%, against a bar of 9% and 39% for predicting no change", "least_change_taken_as_resolved": "26%"}, "mean bond length": {"bar": "missed, with an error in a change of 2.7% among films, against a bar of 2% and 22% for predicting no change", "least_change_taken_as_resolved": "4%"}, "mean coordination number": {"bar": "missed, with an error in a change of 13% (15% among films), against a bar of 10% and 69% for predicting no change", "least_change_taken_as_resolved": "17%"}}}, "atoms_in_the_cell": {"Hf": 28, "O": 66, "Si": 5}, "density_g_per_cm3": 8.36, "youngs_modulus_gpa": 114.582, "mean_coordination": 5.909, "mean_bond_length_angstrom": 2.049, "formation_energy_ev_per_atom": -3.615, "static_dielectric_constant": 17.804, "refractive_index": 2.005, "tauc_gap_ev": 5.834, "bulk_modulus_gpa": 122.259, "shear_modulus_gpa": 42.634, "electronic_dielectric_constant": 3.916, "hse06_gap_between_levels_at_gamma_ev": 5.924, "failures": [], "structure_from_the_learned_potential": {"cubic_cell_side_angstrom": 10.755, "positions_angstrom": {"Hf": [[0.393, 10.166, 1.851], [7.915, 8.8, 6.791], [7.248, 2.992, 3.889], [4.839, 4.039, 10.151], [1.839, 6.46, 3.143], [3.622, 3.683, 5.144], [6.862, 3.683, 7.129], [4.318, 1.651, 2.71], [2.297, 0.757, 4.997], [10.678, 0.945, 7.74], [9.613, 7.772, 3.5], [9.917, 3.856, 6.288], [2.7, 0.466, 10.443], [4.945, 5.36, 2.381], [0.645, 2.93, 2.936], [8.985, 10.023, 9.98], [4.301, 5.847, 7.572], [5.928, 0.245, 5.46], [1.944, 5.284, 0.157], [4.168, 9.317, 8.137], [10.616, 2.738, 10.43], [9.654, 0.556, 4.756], [9.518, 6.006, 8.833], [7.105, 10.289, 1.652], [3.792, 8.921, 2.403], [6.591, 7.141, 9.944], [2.335, 3.215, 8.17], [8.592, 4.827, 1.198]], "O": [[5.47, 7.157, 3.155], [2.774, 4.747, 6.752], [2.237, 9.112, 8.872], [9.152, 10.07, 7.916], [9.201, 6.29, 2.308], [10.014, 9.73, 3.59], [3.278, 6.958, 1.828], [0.274, 6.548, 4.526], [1.3, 4.86, 2.082], [1.729, 1.151, 8.722], [8.558, 4.545, 7.796], [3.72, 4.418, 1.042], [8.245, 6.046, 10.394], [4.331, 10.653, 9.47], [6.959, 2.266, 8.515], [10.628, 5.764, 6.962], [5.294, 9.615, 1.389], [2.305, 2.348, 6.242], [8.96, 2.012, 3.59], [4.928, 7.615, 8.874], [10.028, 3.413, 1.552], [2.751, 8.173, 4.152], [7.84, 7.395, 8.241], [5.732, 5.869, 0.508], [0.83, 1.294, 0.908], [3.343, 5.325, 3.969], [9.194, 10.342, 1.29], [0.265, 3.738, 4.642], [4.328, 1.465, 5.057], [3.744, 1.613, 0.878], [9.596, 8.029, 5.801], [0.162, 3.072, 8.04], [1.462, 7.893, 6.424], [0.562, 8.052, 2.389], [7.07, 7.642, 5.312], [7.635, 8.677, 2.947], [9.808, 1.095, 9.569], [7.098, 4.484, 2.477], [6.67, 2.129, 5.69], [6.152, 2.872, 0.267], [5.234, 4.544, 6.194], [4.003, 7.557, 6.507], [6.372, 1.073, 2.945], [3.266, 10.738, 3.3], [0.697, 0.937, 3.551], [9.463, 1.865, 6.387], [5.42, 9.453, 4.174], [2.627, 2.601, 3.553], [1.794, 3.351, 10.188], [8.55, 3.216, 10.391], [7.416, 0.655, 10.613], [0.18, 9.477, 10.49], [1.584, 7.156, 10.516], [4.169, 2.819, 8.719], [3.229, 5.264, 9.216], [10.651, 4.995, 10.187], [7.439, 8.826, 10.662], [5.923, 5.079, 8.641], [10.56, 7.736, 8.718], [5.107, 3.481, 3.498], [0.579, 0.086, 5.993], [8.104, 4.14, 5.354], [3.202, 9.916, 6.176], [7.907, 10.392, 5.332], [2.399, 9.744, 1.1], [5.997, 9.82, 7.099]], "Si": [[7.298, 2.209, 10.089], [1.023, 8.336, 9.618], [0.135, 7.081, 6.071], [2.844, 8.369, 5.736], [6.42, 8.173, 3.957]]}}, "structure_relaxed_by_dft": {"cubic_cell_side_angstrom": 10.715, "positions_angstrom": {"Hf": [[0.405, 10.133, 1.867], [7.863, 8.781, 6.764], [7.211, 2.992, 3.886], [4.836, 4.023, 10.109], [1.816, 6.43, 3.124], [3.601, 3.67, 5.131], [6.833, 3.679, 7.112], [4.294, 1.653, 2.68], [2.284, 0.757, 4.972], [10.626, 0.94, 7.707], [9.569, 7.736, 3.494], [9.887, 3.852, 6.27], [2.675, 0.427, 10.387], [4.916, 5.318, 2.378], [0.65, 2.918, 2.891], [8.972, 9.954, 9.934], [4.294, 5.835, 7.543], [5.903, 0.264, 5.392], [1.956, 5.272, 0.162], [4.18, 9.3, 8.088], [10.58, 2.728, 10.38], [9.614, 0.561, 4.73], [9.478, 5.994, 8.814], [7.097, 10.233, 1.648], [3.794, 8.87, 2.397], [6.556, 7.113, 9.911], [2.328, 3.218, 8.133], [8.548, 4.799, 1.186]], "O": [[5.425, 7.13, 3.123], [2.752, 4.756, 6.729], [2.244, 9.107, 8.84], [9.114, 10.044, 7.866], [9.191, 6.23, 2.318], [9.981, 9.686, 3.584], [3.252, 6.902, 1.796], [0.285, 6.519, 4.525], [1.296, 4.823, 2.071], [1.717, 1.158, 8.689], [8.532, 4.523, 7.783], [3.712, 4.36, 1.051], [8.203, 6.023, 10.364], [4.336, 10.635, 9.426], [6.934, 2.243, 8.484], [10.594, 5.755, 6.961], [5.287, 9.554, 1.369], [2.276, 2.35, 6.216], [8.899, 1.99, 3.544], [4.897, 7.588, 8.837], [9.982, 3.403, 1.537], [2.726, 8.143, 4.133], [7.806, 7.382, 8.221], [5.693, 5.827, 0.495], [0.841, 1.31, 0.919], [3.325, 5.3, 3.951], [9.175, 10.27, 1.286], [0.256, 3.714, 4.61], [4.297, 1.479, 5.05], [3.73, 1.583, 0.845], [9.546, 8.004, 5.781], [0.158, 3.068, 8.015], [1.454, 7.884, 6.425], [0.553, 8.008, 2.373], [7.023, 7.581, 5.308], [7.606, 8.622, 2.949], [9.775, 1.073, 9.545], [7.058, 4.485, 2.479], [6.637, 2.138, 5.682], [6.131, 2.841, 0.291], [5.211, 4.545, 6.167], [3.996, 7.531, 6.468], [6.328, 1.039, 2.994], [3.266, 10.698, 3.287], [0.692, 0.93, 3.534], [9.417, 1.867, 6.355], [5.377, 9.396, 4.157], [2.617, 2.587, 3.532], [1.8, 3.348, 10.146], [8.517, 3.197, 10.345], [7.407, 0.63, 10.582], [0.228, 9.493, 10.454], [1.581, 7.138, 10.462], [4.188, 2.844, 8.616], [3.235, 5.247, 9.196], [10.614, 4.985, 10.156], [7.422, 8.779, 10.648], [5.925, 5.077, 8.616], [10.483, 7.763, 8.709], [5.088, 3.458, 3.498], [0.571, 0.084, 5.968], [8.079, 4.139, 5.336], [3.191, 9.892, 6.155], [7.873, 10.347, 5.289], [2.395, 9.694, 1.113], [5.975, 9.791, 7.047]], "Si": [[7.273, 2.179, 10.057], [1.028, 8.33, 9.581], [0.131, 7.068, 6.06], [2.83, 8.346, 5.716], [6.381, 8.118, 3.95]]}}, "run_times": ["melt and quench on the learned potential PET-MAD-S 1.6 (with VASP's single points, to correct its pressure), 6 runs (99 to 102 atoms): 6,690 to 7,030 s each on 4 vCPUs (AMD EPYC).", "r²SCAN+rVV10 relaxation in VASP, 6 runs (99 to 102 atoms): 261 to 486 s each on 16 vCPUs (AMD EPYC, Intel Xeon).", "r²SCAN response to a field in VASP, 4 runs (99 to 102 atoms): 1,370 to 1,808 s each on 16 vCPUs (AMD EPYC).", "r²SCAN+rVV10 force constants in VASP, 4 runs (99 to 102 atoms): 556 to 794 s each on 16 vCPUs (AMD EPYC, Intel Xeon).", "r²SCAN+rVV10 elastic constants in VASP, 6 runs (99 to 102 atoms): 834 to 1,689 s each on 16 vCPUs (AMD EPYC, Intel Xeon).", "HSE06 levels in VASP, 4 runs (99 to 102 atoms): 196 to 325 s each on 16 vCPUs (AMD EPYC, Intel Xeon).", "r²SCAN optical spectrum in VASP, 4 runs (99 to 102 atoms): 475 to 932 s each on 16 vCPUs (AMD EPYC, Intel Xeon)."]}